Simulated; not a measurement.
{"formula": "BaHgGeSe4", "space_group": "Ama2", "property": "infrared spectrum", "method": {"name": "r²SCAN+rVV10, from the harmonic vibrations at Γ and the Born charges, with the response to a field in r²SCAN", "program": "dft", "known_error": "In our tests of r²SCAN on 200 measured infrared and Raman lines of 41 crystals, half of the frequencies were within 1.6% and nine in ten within 7%, soft ones worst, but no intensity was compared with a measurement."}, "notes": ["By symmetry, the optical modes are 8A2, seen in Raman spectra alone; and 11A1 + 8B1 + 12B2, seen in both Raman and infrared spectra.", "Only a few kinds of bond are examined in naming a mode's motion, so it may also stretch others.", "The lines are at their harmonic, transverse frequencies. Stability away from Γ wasn't calculated. Intensities are areas, averaged over directions and for a mole of the formula as it's written. A relative one has the largest as 100, and is null where symmetry forbids the line. Brackets give the direction of the field that is absorbed. Only the main shares of the kinetic energy are given.", "The values leave out spin–orbit coupling.", "The remaining notes are on the crystal's structure and ground state.", "The gap in r²SCAN+rVV10 is typically 20 to 30% too narrow, by our tests."], "caution": "Some of these results are doubtful; see the notes after them.", "structure": {"cell": {"a": 11.247, "b": 11.048, "c": 6.732}, "sites": [["Ba", "4a", 0, 0, 0], ["Hg", "4b", 0.25, 0.1703, 0.4333], ["Ge", "4b", 0.25, 0.2837, 0.9789], ["Se", "4b", 0.25, 0.0985, 0.7939], ["Se", "4b", 0.25, 0.4383, 0.745], ["Se", "8c", 0.0826, 0.2721, 0.1927]], "relaxed_in": "r²SCAN+rVV10", "starting_structure": "a measured one from the Crystallography Open Database"}, "values": {"infrared_active_lines": 31, "strongest_line_cm-1": 295, "its_intensity_km_per_mol": 127, "total_intensity_km_per_mol": 1172, "highest_polar_longitudinal_frequency_cm-1": 306, "lines": [{"frequency_cm-1": 18, "symmetry": "B1 (∥ a)", "relative_intensity": 4, "raman_active": true, "kinetic_energy": "Hg 65%, Se 20%"}, {"frequency_cm-1": 21, "symmetry": "A2", "relative_intensity": null, "raman_active": true, "kinetic_energy": "Hg 91%"}, {"frequency_cm-1": 25, "symmetry": "A1 (∥ c)", "relative_intensity": 0, "raman_active": true, "kinetic_energy": "Hg 81%, Se 16%"}, {"frequency_cm-1": 33, "symmetry": "B2 (∥ b)", "relative_intensity": 13, "raman_active": true, "kinetic_energy": "Hg 69%"}, {"frequency_cm-1": 37, "symmetry": "A2", "relative_intensity": null, "raman_active": true, "kinetic_energy": "Ba 68%, Se 31%"}, {"frequency_cm-1": 38, "symmetry": "B2 (∥ b)", "relative_intensity": 0, "raman_active": true, "kinetic_energy": "Se 49%, Hg 36%"}, {"frequency_cm-1": 48, "symmetry": "B1 (∥ a)", "relative_intensity": 4, "raman_active": true, "kinetic_energy": "Ba 63%, Se 36%"}, {"frequency_cm-1": 56, "symmetry": "A1 (∥ c)", "relative_intensity": 0, "raman_active": true, "kinetic_energy": "Se 60%, Hg 19%, Ge 18%"}, {"frequency_cm-1": 67, "symmetry": "A2", "relative_intensity": null, "raman_active": true, "kinetic_energy": "Se 60%, Ge 37%"}, {"frequency_cm-1": 68, "symmetry": "A1 (∥ c)", "relative_intensity": 15, "raman_active": true, "kinetic_energy": "Ba 66%, Se 18%"}, {"frequency_cm-1": 78, "symmetry": "B2 (∥ b)", "relative_intensity": 49, "raman_active": true, "kinetic_energy": "Se 44%, Ba 39%"}, {"frequency_cm-1": 82, "symmetry": "B1 (∥ a)", "relative_intensity": 31, "raman_active": true, "kinetic_energy": "Se 43%, Ba 40%, Ge 16%"}, {"frequency_cm-1": 96, "symmetry": "B2 (∥ b)", "relative_intensity": 10, "raman_active": true, "kinetic_energy": "Ba 46%, Se 31%"}, {"frequency_cm-1": 97, "symmetry": "B1 (∥ a)", "relative_intensity": 4, "raman_active": true, "kinetic_energy": "Se 96%"}, {"frequency_cm-1": 100, "symmetry": "A1 (∥ c)", "relative_intensity": 18, "raman_active": true, "kinetic_energy": "Se 65%, Hg 26%"}, {"frequency_cm-1": 103, "symmetry": "A2", "relative_intensity": null, "raman_active": true, "kinetic_energy": "Se 97%"}, {"frequency_cm-1": 112, "symmetry": "A2", "relative_intensity": null, "raman_active": true, "kinetic_energy": "Se 76%, Ba 22%"}, {"frequency_cm-1": 112, "symmetry": "B1 (∥ a)", "relative_intensity": 5, "raman_active": true, "kinetic_energy": "Se 86%"}, {"frequency_cm-1": 116, "symmetry": "B2 (∥ b)", "relative_intensity": 0, "raman_active": true, "kinetic_energy": "Ba 57%, Se 33%"}, {"frequency_cm-1": 120, "symmetry": "A2", "relative_intensity": null, "raman_active": true, "kinetic_energy": "Se 93%"}, {"frequency_cm-1": 125, "symmetry": "B1 (∥ a)", "relative_intensity": 25, "raman_active": true, "kinetic_energy": "Se 67%, Ba 32%"}, {"frequency_cm-1": 125, "symmetry": "A1 (∥ c)", "relative_intensity": 2, "raman_active": true, "kinetic_energy": "Se 73%, Hg 15%"}, {"frequency_cm-1": 127, "symmetry": "B2 (∥ b)", "relative_intensity": 16, "raman_active": true, "kinetic_energy": "Se 70%, Hg 16%"}, {"frequency_cm-1": 133, "symmetry": "A2", "relative_intensity": null, "raman_active": true, "kinetic_energy": "Se 92%"}, {"frequency_cm-1": 134, "symmetry": "B2 (∥ b)", "relative_intensity": 56, "raman_active": true, "kinetic_energy": "Se 77%"}, {"frequency_cm-1": 136, "symmetry": "A1 (∥ c)", "relative_intensity": 40, "raman_active": true, "kinetic_energy": "Se 79%"}, {"frequency_cm-1": 145, "symmetry": "B2 (∥ b)", "relative_intensity": 2, "raman_active": true, "kinetic_energy": "Se 84%"}, {"frequency_cm-1": 145, "symmetry": "A1 (∥ c)", "relative_intensity": 35, "raman_active": true, "kinetic_energy": "Se 88%"}, {"frequency_cm-1": 146, "symmetry": "B1 (∥ a)", "relative_intensity": 57, "raman_active": true, "kinetic_energy": "Se 67%, Ba 29%"}, {"frequency_cm-1": 193, "symmetry": "A1 (∥ c)", "relative_intensity": 60, "raman_active": true, "kinetic_energy": "Se 84%"}, {"frequency_cm-1": 194, "symmetry": "B2 (∥ b)", "relative_intensity": 14, "raman_active": true, "kinetic_energy": "Se 81%"}, {"frequency_cm-1": 209, "symmetry": "B2 (∥ b)", "relative_intensity": 13, "raman_active": true, "kinetic_energy": "Se 94%"}, {"frequency_cm-1": 209, "symmetry": "A1 (∥ c)", "relative_intensity": 24, "raman_active": true, "kinetic_energy": "Se 94%"}, {"frequency_cm-1": 254, "symmetry": "A1 (∥ c)", "relative_intensity": 79, "raman_active": true, "kinetic_energy": "Ge 57%, Se 42%", "motion": "stretches Ge–Se"}, {"frequency_cm-1": 256, "symmetry": "B2 (∥ b)", "relative_intensity": 68, "raman_active": true, "kinetic_energy": "Ge 58%, Se 42%", "motion": "stretches Ge–Se"}, {"frequency_cm-1": 267, "symmetry": "B1 (∥ a)", "relative_intensity": 84, "raman_active": true, "kinetic_energy": "Ge 57%, Se 42%", "motion": "stretches Ge–Se"}, {"frequency_cm-1": 276, "symmetry": "A2", "relative_intensity": null, "raman_active": true, "kinetic_energy": "Ge 58%, Se 42%", "motion": "stretches Ge–Se"}, {"frequency_cm-1": 295, "symmetry": "A1 (∥ c)", "relative_intensity": 100, "raman_active": true, "kinetic_energy": "Ge 61%, Se 39%", "motion": "stretches Ge–Se"}, {"frequency_cm-1": 296, "symmetry": "B2 (∥ b)", "relative_intensity": 95, "raman_active": true, "kinetic_energy": "Ge 62%, Se 38%", "motion": "stretches Ge–Se"}]}, "ground_state": {"method": "r²SCAN+rVV10", "program": "dft", "energy_above_hull_meV_per_atom": 0, "magnetic_order": "none"}, "notes_on_the_results": {"notes": ["The second strongest line, at 296 cm⁻¹, is 95% as strong as the strongest, so a small error could make them change places.", "The Born charges, as means over directions and each element's atoms, are 2.70 for Ba, 2.43 for Hg, 2.70 for Ge and −1.96 for Se. A line's dipole needn't follow from the mean Born charges, since their principal values run from 1.73 to 3.07 for Hg, from 1.85 to 3.61 for Ge and from −2.87 to −1.37 for Se.", "The lowest vibration at Γ, at 18 cm⁻¹, is too near zero to tell whether the crystal would distort."]}, "run_times": {"this_property": ["r²SCAN+rVV10 finite-difference Γ-point phonons with their ground state (14 atoms, 48 k-points): 3.2 min on 16 vCPUs (AMD EPYC).", "r²SCAN DFPT permittivity and Born charges with their ground state (14 atoms, 48 k-points, further k-points of its own for the field's response): 68 s on 16 vCPUs (AMD EPYC).", "Together these used 69 vCPU-minutes."]}}